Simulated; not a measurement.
{"formula": "Tl3WF6", "space_group": "C2/m", "property": "magnetic ground state among collinear orders", "method": {"name": "r²SCAN+U (U = 3 eV on W)", "program": "dft", "known_error": "On oxides and halides with a U in our tests, it told rightly whether a magnet has a net moment or is an antiferromagnet in 158 of 184, missed measured ordered moments by 0.3 μB on average, and gave an order to 10 of 11 that really have none. Its competing phases and elements may have used any of our builds. Put on one zero, their energies agreed within 0.13 meV per atom in nine of ten, but about one magnetic run in fifty ended in another state."}, "notes": ["The moments are spins alone, and a site's is that within a sphere whose radius is about 0.4 of its atom's shortest bond. That holds only a third to three quarters of a 4d or 5d ion's spin.", "A label such as F1 counts that element's sites, in the structure's order.", "The values with spin–orbit coupling rest on a further run, with no atom moved and the spins started along c. All the others leave it out.", "The gap in r²SCAN+U may be too narrow, but a U on Mo or W can also open a gap in a crystal that is really a metal.", "The magnetic orders were compared without spin–orbit coupling, which is strong on W, and can change which is lowest."], "caution": "Some of these results are doubtful; see the notes after them.", "structure": {"cell": {"a": 10.854, "b": 6.131, "c": 6.82, "beta": 122.01}, "sites": [["Tl", "2a", 0, 0, 0], ["Tl", "4i", 0.2411, 0, 0.7274], ["W", "2d", 0, 0.5, 0.5], ["F", "4i", 0.295, 0, 0.2008], ["F", "8j", 0.0757, 0.2673, 0.3663]], "relaxed_in": "r²SCAN+U (U = 3 eV on W)", "starting_structure": "a calculated one from the Alexandria database"}, "values": {"magnetic_order": "ferromagnetic", "kind_of_order_is_decided_in_this_method": false, "net_moment_μB_per_formula_unit": 3.0, "magnetisation_T": 0.18, "site_moments_μB": {"W": 1.5, "F1": 0.04, "F2": 0.03}, "with_spin_orbit": {"sizes_of_spin_moments_μB": {"W": 1.48}, "net_spin_moment_μB_per_formula_unit": 2.96}, "without_it_on_the_same_k_points": {"sizes_of_spin_moments_μB": {"W": 1.5}, "net_spin_moment_μB_per_formula_unit": 3.0}, "list_of_orders": [{"order": "parallel spins", "energy_meV_per_magnetic_atom": 0}, {"order": "spins opposed in none of the W–W pairs at 6.13 Å, none at 6.23 Å, all at 6.79 Å and all at 6.82 Å", "energy_meV_per_magnetic_atom": 0.1}, {"order": "spins opposed in none of the W–W pairs at 6.13 Å, all at 6.23 Å, all at 6.79 Å and none at 6.82 Å", "energy_meV_per_magnetic_atom": 0.2}, {"order": "spins opposed in none of the W–W pairs at 6.13 Å, all at 6.23 Å, none at 6.79 Å and all at 6.82 Å", "energy_meV_per_magnetic_atom": 0.3}, {"order": "spins opposed in all of the W–W pairs at 6.13 Å, half at 6.23 Å, half at 6.79 Å and none at 6.82 Å", "energy_meV_per_magnetic_atom": 0.4}]}, "ground_state": {"method": "r²SCAN+U", "program": "dft", "energy_above_hull_meV_per_atom": 26}, "notes_on_the_results": {"notes": ["By their coarse meshes of k-points, the list's energies can be several meV off.", "The lowest orders that were compared lie within 1 meV per magnetic atom of each other, so in this method the crystal would order only below about 10 K, if at all, unless other pairs of spins couple more strongly.", "The lowest calculated mixture of competing phases rests on the fitted energy of W, with which that metal's compounds are usually off by 0.1 eV for each of its atoms, and seldom by over 0.3. Alloys and other metal-rich compounds of W are left out in r²SCAN+U, and one of them might lower the mixture.", "The magnetic order is undecided, since the lowest states are too close to rank with confidence. One of them has opposed spins and no net moment, and the values are for another.", "This is the lowest state found from seven collinear starts. The list's distances and energies, per W, are from rougher runs with fewer k-points, on the structure relaxed from parallel spins. With the full k-points, and relaxed only where that promised a gain, the best other state lies 0.1 meV per W higher. The gap depends on the order: in r²SCAN+U and on the same k-points, another state, with opposed spins and no net moment, has a gap that is 0.15 eV wider. The list leaves out further states, from +0.4 up."]}}